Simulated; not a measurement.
{"material": "amorphous Hf₈₃Al₁₇ oxynitride with 5% N", "nominal_atomic_percent": {"Al": 5.93, "Hf": 28.94, "N": 3.26, "O": 61.88}, "how_its_cells_were_made": "The learned potential PET-MAD-S 1.6 cooled 6 melts of about 100 atoms (starting temperature 4300 to 4500 K) at 95 to 99 K/ps, with its pressure corrected to DFT's, to 45% of their starting temperature, and then to 300 K in a few ps. VASP, in r²SCAN+rVV10 without spin, then relaxed each glass's atoms and volume at 0 K. Springs kept the hot anions from pairing. So fast a quench leaves more disorder than a real glass has, and the composition may really crystallise or unmix.", "cell": "Number 5 of 6. One cell's values scatter about the glass's.", "atoms_in_the_cell": {"Al": 7, "Hf": 28, "N": 3, "O": 62}, "structure": {"method": "A learned potential's quench, last relaxed in r²SCAN+rVV10 by our DFT code.", "cubic_cell_side_angstrom": 10.627, "positions_angstrom": {"Al": [[0.18, 9.11, 10.07], [7.55, 7.21, 1.19], [6.5, 5.78, 7.94], [4.36, 6.92, 9.0], [9.21, 6.64, 3.32], [3.76, 3.58, 4.31], [2.46, 6.77, 6.49]], "Hf": [[0.51, 9.29, 4.81], [3.97, 7.83, 3.8], [8.85, 3.45, 7.81], [10.08, 5.75, 10.6], [6.2, 10.02, 4.43], [7.62, 7.54, 5.66], [10.19, 1.81, 0.37], [6.79, 2.89, 10.15], [2.05, 10.24, 2.23], [1.27, 3.5, 8.12], [8.51, 1.53, 5.19], [0.29, 4.2, 5.2], [5.24, 10.07, 0.47], [8.72, 10.09, 2.1], [7.7, 8.54, 9.13], [3.12, 9.73, 8.38], [10.55, 0.34, 7.66], [10.35, 6.56, 7.55], [1.39, 4.75, 2.25], [6.59, 4.34, 4.84], [8.78, 3.73, 2.48], [3.15, 0.74, 5.45], [6.4, 0.48, 7.47], [2.78, 7.6, 0.8], [3.07, 2.09, 0.23], [5.69, 2.05, 2.32], [4.33, 3.39, 7.62], [4.65, 5.07, 1.34]], "N": [[1.4, 8.99, 0.8], [10.35, 4.72, 8.82], [10.5, 3.77, 1.18]], "O": [[8.42, 7.21, 7.57], [8.84, 5.73, 1.68], [6.17, 0.02, 2.52], [8.46, 1.3, 7.37], [6.59, 5.89, 6.21], [1.72, 0.41, 4.15], [7.36, 4.51, 8.77], [10.02, 0.12, 5.73], [8.17, 10.53, 4.03], [4.38, 0.14, 7.13], [6.29, 10.01, 9.11], [4.04, 8.54, 9.95], [2.96, 3.33, 9.17], [10.52, 9.85, 2.94], [3.92, 8.95, 1.9], [9.74, 2.93, 4.19], [4.77, 5.26, 8.15], [2.04, 8.5, 3.71], [9.69, 10.32, 0.3], [0.51, 1.84, 9.05], [0.2, 7.37, 9.39], [7.01, 8.9, 0.57], [9.42, 9.53, 8.53], [1.41, 1.25, 1.07], [1.78, 10.28, 6.62], [4.77, 3.92, 5.74], [4.18, 1.89, 4.04], [3.97, 0.91, 1.62], [8.91, 1.63, 1.88], [2.74, 2.5, 6.66], [9.41, 7.77, 4.78], [2.86, 3.68, 1.55], [8.46, 7.06, 10.28], [8.53, 8.05, 2.41], [6.37, 1.18, 0.43], [7.08, 3.64, 1.36], [1.13, 6.23, 0.96], [3.7, 6.02, 10.38], [1.61, 5.2, 6.87], [4.19, 9.77, 4.63], [5.06, 4.15, 3.2], [10.6, 5.5, 3.63], [0.93, 7.66, 6.3], [7.21, 2.66, 3.69], [6.12, 7.98, 4.24], [6.1, 7.27, 8.75], [8.68, 2.48, 9.7], [1.24, 9.98, 8.95], [5.82, 2.29, 8.34], [2.08, 4.04, 4.17], [3.33, 6.3, 2.42], [10.6, 2.73, 6.7], [7.92, 5.51, 3.95], [7.7, 3.33, 6.13], [4.9, 3.22, 0.4], [3.77, 0.47, 9.77], [3.23, 7.65, 7.81], [3.59, 6.59, 5.22], [7.0, 9.29, 6.45], [6.43, 1.06, 5.55], [9.56, 5.14, 6.33], [6.04, 6.39, 1.38]]}}, "density": {"method": "The volume that VASP's r²SCAN+rVV10 gave after the learned potential's quench.", "known_error": "It was 4% from the measured density (root mean square) in 45 oxide glasses and dense films.", "g_per_cm3": 8.61}, "thermal_conductivity": {"method": "Calculated by the harmonic theory of Allen and Feldman, in r²SCAN+rVV10 without spin, by our plane-wave PAW DFT code. That relaxed the cell's atoms again at its volume, to 0.003 eV/Å, and found its force constants by perturbation theory, at 500 eV and Γ. They were interpolated to 4×4×4 wavevectors, with the long-ranged forces of the Born charges. A mode's diffusivity sums its couplings to the others by the heat flux, and we gave that sum's delta function a Gaussian's standard deviation of 1.2 meV, which is four spacings of the lower half of the modes. The modes have Bose–Einstein statistics, and the structure is frozen at every temperature. Anharmonicity, the long free paths of sound waves, any electrons' heat and a film's interfaces are left out.", "known_error": "It usually reads low, and it failed its check on films. For about 55 bulk oxide glasses at room temperature, it gave a median 0.8 of the measured value, and 0.65 to 1.1 for eight in ten. About a quarter of those were measured as diffusivities, which we multiplied by our own heat capacities. For 19 oxide and nitride films the median was 0.8 too, but that range was 0.5 to 1.6, and it predicted the changes between one laboratory's films no better than assuming none. In–Zn and In–Ga–Zn oxides read 0.45 to 0.75, and no oxide of Hf or Zr could be checked. Other temperatures are nearly unchecked, and the cold values can be much lower still, as Si₃N₄'s was at 100 K.", "at_300_k_w_per_m_k": 0.819, "along_x_y_and_z_at_300_k_w_per_m_k": [0.795, 0.794, 0.869], "by_temperature_w_per_m_k": {"100 K": 0.399, "150 K": 0.554, "200 K": 0.671, "250 K": 0.757, "300 K": 0.819, "400 K": 0.898, "500 K": 0.942, "600 K": 0.968}}, "dielectric_response": {"method": "Perturbation theory in r²SCAN+rVV10 by our DFT code, on a shifted 2×2×2 mesh, with the ions' part from the harmonic modes at Γ. One soft mode can dominate that part in a cell.", "known_error": "These weren't themselves checked against measurements. In 356 oxide cells both constants were a median 2% above those of a method in VASP, whose static constant erred by about 25% against measured oxides. That one was 1.6 to 1.8 times too high for five of nine films with much La or Zr, and only 0.4 to 0.6 of the four highest measured constants, those of Nb₂O₅, SrTa₂O₆, LaLuO₃ and a bismuth borate.", "electronic_dielectric_constant": 4.27, "static_dielectric_constant": 22.5, "mean_born_charges_e": {"Al": 3.09, "Hf": 4.93, "N": -2.94, "O": -2.43}}, "run_times": ["r²SCAN+rVV10 relaxation, perturbation theory with a field and Allen–Feldman sums in our DFT code (100 atoms): 867 s on 16 vCPUs (AMD EPYC)."]}